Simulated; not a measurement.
{"formula": "V6MoAl", "space_group": "Amm2", "property": "plasma frequency and Fermi velocity", "method": {"name": "r²SCAN", "program": "The DFT code and BoltzTraP2 26.3.1", "known_error": "In our tests on 28 metals, its plasma frequencies missed the measured ones by 13% in the median and were mostly too high, most of all in the magnets Fe and FeSn, at 1.7 and 2.6 times the measured."}, "notes": ["BoltzTraP2 interpolated the bands from 2130 irreducible k-points. The sums over the Fermi surface are at 300 K, without spin–orbit coupling. The plasma frequency is Drude's, unscreened. All electrons are taken to have one mean free path λ, which isn't calculated. Correlations that make electrons heavier are left out."], "structure": {"cell": {"a": 4.213, "b": 6.076, "c": 8.563}, "sites": [["V", "2a", 0, 0, 0], ["V", "2b", 0.5, 0, 0.2548], ["V", "4d", 0, 0.2279, 0.2573], ["V", "4e", 0.5, 0.2494, 0.0078], ["Mo", "2a", 0, 0, 0.517], ["Al", "2b", 0.5, 0, 0.7596]], "relaxed_in": "r²SCAN", "starting_structure": "a calculated one from the Open Quantum Materials Database"}, "values": {"plasma_frequency_eV": 3.43, "rms_fermi_velocity_1e5_m_per_s": 2.3, "resistivity_times_mean_free_path_1e-16_ohm_m2": 11.0, "lowest_plasma_frequency_eV": 2.7, "highest_plasma_frequency_eV": 4.27, "resistivity_times_mean_free_path_along_best_axis_1e-16_ohm_m2": 7.21, "resistivity_times_mean_free_path_along_worst_axis_1e-16_ohm_m2": 17.9}, "ground_state": {"method": "r²SCAN", "program": "dft", "energy_above_hull_meV_per_atom": 49, "magnetic_order": "none"}, "notes_on_the_results": {"notes": ["The plasma frequency is 4.27 eV along b, 3.13 along c and 2.70 along a, with a root mean square of 3.43. On their own k-mesh, these sums have 1.17 states per eV and atom at the Fermi level.", "The resistivity times λ is 7.21 × 10⁻¹⁶ Ω m² along b, 12.7 along c and 17.9 along a, with a harmonic mean of 11.0."]}, "run_times": {"this_property": ["r²SCAN single point with band energies (8 atoms, 420 k-points, bands at 120 k-points): 24 s on 4 vCPUs (AMD EPYC).", "r²SCAN single point with band energies, 7 runs (8 atoms, 420 k-points): from 12 s (bands at 324 k-points) to 28 s (bands at 1,065 k-points) on 16 vCPUs (AMD EPYC), summing to 2.3 min.", "BoltzTraP2, band interpolation and Boltzmann transport, 4 runs (8 atoms, 8 bands): from 5 s (120 irreducible k-points) to 24 s (2,130 irreducible k-points) on 4 vCPUs (Intel Xeon), summing to 40 s.", "Together these used 41 vCPU-minutes."]}}